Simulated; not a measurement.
{"formula": "LaRuF6", "space_group": "Fm-3m", "property": "Bader charges", "method": {"name": "r²SCAN, with Bader's analysis of the density", "program": "our DFT code", "known_error": "In our tests on over 100 crystals, our DFT code's and VASP's mean charges of an element differed by 0.01 e in the median, and by about 0.3 e at most, in perchlorates, where our DFT code's match a calculation with all the electrons."}, "notes": ["A Bader charge is not an oxidation state: in a salt it's usually smaller, and in an alloy it also counts how the atoms share the space.", "Our own script averages the atoms' charges, and gives any maximum of the density on a bond between two like atoms of a non-metal or metalloid to those atoms.", "The remaining notes are on the crystal's structure and ground state.", "r²SCAN can choose the wrong magnetic order, or give one to a crystal that really has none."], "caution": "The crystal's structure or ground state is in some doubt; see the notes after the results.", "structure": {"cell": {"a": 8.636}, "sites": [["La", "4a", 0, 0, 0], ["Ru", "4b", 0.5, 0.5, 0.5], ["F", "24e", 0.2693, 0, 0]], "relaxed_in": "r²SCAN", "starting_structure": "a calculated one from the Alexandria database"}, "values": {"mean_charges_e": {"La": 2.4, "Ru": 1.88, "F": -0.71}, "mean_basin_volumes_Å3": {"La": 19.7, "Ru": 12.4, "F": 16.8}}, "ground_state": {"method": "r²SCAN", "program": "our DFT code", "energy_above_hull_meV_per_atom": 116, "magnetic_order": "antiferromagnetic"}, "notes_on_the_results": {"notes": ["The basins leave out 18% of the cell, where the density is under 0.001 electrons per bohr³.", "The remaining notes are on the crystal's structure and ground state.", "A distortion to a lower symmetry shifts atoms by up to 0.03 Å, which is averaged out in the structure that is given.", "Without a U, the gap in r²SCAN of a compound with moments on an open d shell can be several times too narrow.", "The ground state leaves out spin–orbit coupling, which is strong on Ru, and can change or remove the moments, and with them the order and any gap."]}, "run_times": {"this_property": ["Our DFT code, r²SCAN single point with Bader charges (16 atoms, 108 k-points, spin-polarised): 18 s on 16 vCPUs (AMD EPYC)."]}}